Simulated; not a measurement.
{"formula": "ScInS2", "space_group": "P6_3/mmc", "property": "spin–orbit splittings at the band edges", "method": {"name": "r²SCAN with spin–orbit coupling", "program": "dft", "known_error": "In our tests on 11 semiconductors with no atom heavier than tellurium, r²SCAN's split-off energies were typically 5% under the measured ones (in Carrier and Wei, arXiv:cond-mat/0403409), while its gaps are usually too narrow, and its spin splittings have had only one test against measurement (Sakano et al., arXiv:1205.3005)."}, "notes": ["The bands, and so the gap, were made self-consistent with spin–orbit coupling, with no atom moved.", "The crystal has an inversion, which with time reversal keeps every level twofold, so no band's spins are split."], "values": {"r²SCAN_gap_without_the_coupling_eV": 0.67, "r²SCAN_gap_with_the_coupling_eV": 0.65, "valence_top_at": "Γ", "conduction_bottom_at": "K", "valence_spin_splitting_meV": 0, "valence_spin_splitting_coefficient_α_eV_Å": 0, "conduction_spin_splitting_meV": 0, "conduction_spin_splitting_coefficient_α_eV_Å": 0}, "structure": {"cell": {"a": 3.738, "c": 14.89}, "sites": [["Sc", "2a", 0, 0, 0], ["In", "2c", "1/3", "2/3", 0.25], ["S", "4f", "1/3", "2/3", 0.5967]], "relaxed_in": "r²SCAN", "starting_structure": "a calculated one, made by putting other elements into a structure from the Materials Project or the Crystallography Open Database and relaxing it with the learned potential PET-OMat"}, "ground_state": {"method": "r²SCAN", "program": "dft", "energy_above_hull_meV_per_atom": 42, "magnetic_order": "none"}, "notes_on_the_results": {"notes": ["Without the coupling, neither edge is a threefold level that lies clear of the other bands, so no split-off energy is given.", "The remaining notes are on the crystal's structure and ground state.", "At its size, the gap in r²SCAN is typically 20 to 40% too narrow, by our tests, and can be under half the real one."]}, "run_times": {"this_property": ["r²SCAN+SOC single point with band energies (8 atoms, 98 k-points, with a search for the band edges over many further k-points): 6 s on 16 vCPUs (AMD EPYC)."]}}